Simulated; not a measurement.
{"formula": "Zr2Ir2Ga", "space_group": "Immm", "property": "Bader charges", "method": {"name": "r²SCAN, with Bader's analysis of the density", "program": "our DFT code", "known_error": "In our tests on over 100 crystals, our DFT code's and VASP's mean charges of an element differed by 0.01 e in the median, and by about 0.3 e at most, in perchlorates, where our DFT code's match a calculation with all the electrons."}, "notes": ["A Bader charge is not an oxidation state: in a salt it's usually smaller, and in an alloy it also counts how the atoms share the space.", "Our own script averages the atoms' charges, and gives any maximum of the density on a bond between two like atoms of a non-metal or metalloid to those atoms.", "Electrons between the atoms, as in an electride, count as an atom's unless the density has a maximum there.", "The values leave out spin–orbit coupling."], "structure": {"cell": {"a": 4.153, "b": 5.578, "c": 7.785}, "sites": [["Zr", "4i", 0, 0, 0.3012], ["Ir", "4g", 0, 0.2622, 0], ["Ga", "2b", 0, 0.5, 0.5]], "relaxed_in": "r²SCAN", "starting_structure": "a calculated one from the Alexandria database"}, "values": {"mean_charges_e": {"Zr": 1.68, "Ir": -1.79, "Ga": 0.23}, "mean_basin_volumes_Å3": {"Zr": 13.9, "Ir": 23.8, "Ga": 14.7}}, "ground_state": {"method": "r²SCAN", "program": "our DFT code", "energy_above_hull_meV_per_atom": 72, "magnetic_order": "none"}, "run_times": {"this_property": ["Our DFT code, r²SCAN single point with Bader charges (5 atoms, 1,152 k-points): 41 s on 4 vCPUs (Intel Xeon)."]}}